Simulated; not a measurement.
{"formula": "Ge2W9O27", "space_group": "Cm", "property": "orbital make-up of the electronic states", "method": {"name": "r²SCAN+U (U = 3 eV on W), with Löwdin's projections of the states", "program": "our DFT code", "known_error": "In our tests on eleven compounds of Cr to Ni, VASP's U, which acts on other orbitals than our DFT code's, gave the d states 1 to 9 points more of the valence edge, in one made the lowest empty state another band's, and moved the d states' centre up by up to 0.4 eV and the anion's p down by up to 0.6 in the five where those were compared, while another choice of orbitals often changes a share by 10 to 60% of itself."}, "notes": ["Our DFT code projects the states on free atoms' orbitals, made orthogonal by Löwdin's method, and our own script averages over energy, so counts and shares are approximate.", "A shell's centre is the mean energy of the middle 80% of its filled states, over all its element's atoms, and its marks are the means around their 10% and 90% points. Its count includes its share of the bonds, so a formally empty shell has one too.", "What a shell has below the lowest energy that is counted, as in the 2s bands of N, O and F, is left out, so its count can be short.", "Energies are from the Fermi level, and states are counted down to −12 eV, or −17 for Ge 4s. A shell may have gaps between its marks, so its centre is a mean and needn't be a level. Weight in a distant band can pull a mark far out, and the centre too.", "The U lowers the filled states of the shell that it acts on and raises the empty ones, so these figures depend on its size.", "Densities of states are of both spins, and are converged to about 5%, except beside narrow peaks and in dips. Those at the Fermi level are averaged over about 0.1 eV, so beside a steep edge they take in its tail.", "The rest of the states lies in shells that aren't named, such as most elements' outer s, or in no orbital, as between the atoms. Most metals' empty p shells aren't projected on, so their neighbours' counts and shares take in part of that weight.", "These states are calculated without spin–orbit coupling, which would split W 5d.", "The remaining notes are on the crystal's structure and ground state.", "The magnetic orders were compared without spin–orbit coupling, which is strong on W, and can change which is lowest.", "r²SCAN+U can choose the wrong magnetic order, or give one to a crystal that really has none.", "A U can give moments to a compound with one d electron that really has none, as it does the metal SrVO₃, and VO₂, whose ions really pair."], "caution": "The crystal's structure or ground state is in some doubt; see the notes after the results.", "values": {"filled_shells": {"Ge 4s": {"electrons_per_atom": 1.6, "centre_eV": -6.75, "lower_mark_eV": -10.1, "upper_mark_eV": -3.0}, "Ge 4p": {"electrons_per_atom": 1.1, "centre_eV": -4.89, "lower_mark_eV": -7.7, "upper_mark_eV": -2.7}, "W 5d": {"electrons_per_atom": 3.1, "centre_eV": -6.38, "lower_mark_eV": -8.8, "upper_mark_eV": -2.2}, "O 2p": {"electrons_per_atom": 4.9, "centre_eV": -5.27, "lower_mark_eV": -8.2, "upper_mark_eV": -3.1}}, "mean_states_per_eV_per_atom_in_ranges_from_the_fermi_level": {"−1.5 to 0 eV": 0.07, "−0.3 to 0 eV": 0.11, "0 to 0.3 eV": 0.15, "0 to 1.5 eV": 0.29}, "shares_at_the_fermi_level_percent": {"W 5d": 81, "O 2p": 15, "Ge 4p": 2, "the rest": 1}}, "structure": {"cell": {"a": 7.523, "b": 12.853, "c": 11.351, "beta": 90}, "sites": [["Ge", "2a", 0, 0, 0], ["Ge", "2a", 0.2133, 0, 0.2858], ["W", "2a", 0.5964, 0, 0.6249], ["W", "2a", 0.6061, 0, 0.9569], ["W", "2a", 0.6165, 0, 0.2925], ["W", "4b", 0.3498, 0.2405, 0.9592], ["W", "4b", 0.3707, 0.2584, 0.2936], ["W", "4b", 0.3815, 0.2609, 0.6267], ["O", "2a", 0.6029, 0, 0.4558], ["O", "2a", 0.606, 0, 0.1257], ["O", "2a", 0.617, 0, 0.7954], ["O", "4b", 0.1105, 0.2203, 0.9606], ["O", "4b", 0.1124, 0.2204, 0.2922], ["O", "4b", 0.1163, 0.2122, 0.6268], ["O", "4b", 0.2899, 0.3946, 0.6228], ["O", "4b", 0.3007, 0.3943, 0.291], ["O", "4b", 0.3262, 0.403, 0.9665], ["O", "4b", 0.3614, 0.256, 0.7947], ["O", "4b", 0.3636, 0.2492, 0.126], ["O", "4b", 0.3665, 0.25, 0.4586], ["O", "4b", 0.3947, 0.0973, 0.2906], ["O", "4b", 0.4199, 0.1054, 0.9574], ["O", "4b", 0.4366, 0.109, 0.6292]], "relaxed_in": "r²SCAN+U (U = 3 eV on W)", "starting_structure": "a calculated one from the Materials Project"}, "ground_state": {"method": "r²SCAN+U", "program": "our DFT code", "energy_above_hull_meV_per_atom": 55, "magnetic_order": "ferrimagnetic", "kind_of_order_is_decided_in_this_method": false}, "notes_on_the_results": {"notes": ["Within 1.5 eV of the Fermi level the density of states, per eV and atom and averaged over about 0.1 eV, is highest (0.51) at +1.40 eV. Unaveraged, it is under 0.002, as in a gap or a very light band, from about −1.04 to −0.74 eV.", "The remaining notes are on the crystal's structure and ground state.", "The crystal's relaxation began in space group C2/m with 38 atoms in the primitive cell, and didn't keep that symmetry.", "The magnetic order is undecided, since the lowest states are too close to rank with confidence.", "The electrons with a U may settle in several states, and this is the lowest that a search found in this cell.", "The ground state's Fermi level lies about 0.7 eV above a gap of about 0.3 eV, with 2 electrons between them for every 38 atoms.", "The crystal comes out as a metal with its U, which suits insulators: a U favours moments, and an order of charges or orbitals that would open a gap can be missed."]}, "run_times": {"this_property": ["Our DFT code, r²SCAN+U single point with density of states (38 atoms, 108 k-points, 600-point k-mesh for the density of states, spin-polarised): 16 min on 16 vCPUs (AMD EPYC).", "Our DFT code, r²SCAN+U single point with density of states (38 atoms, 405 k-points, 600-point k-mesh for the density of states, spin-polarised): 14 min on 32 vCPUs (AMD EPYC).", "Together these used 11 vCPU-hours."]}}